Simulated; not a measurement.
{"case": "Cl as an interstitial at the interface of C49-TiSi₂(010) on Si₀.₅Ge₀.₅(001)", "method": "The results below are calculated by density functional theory, and not measured. Each follows the name of its functional. The learned potential PET-MAD relaxed 237 starting structures. From its lowest, the roomiest holes and displacements of the best, r²SCAN in our DFT code (PAW, 500 eV, Gaussian smearing of 0.1 eV) relaxed 30 to 0.02 eV/Å on a shifted 3×3 k-mesh, and gave the listed sites' values on 5×5. The slab has a dipole correction. Its two ends are held, at the distance that PET-MAD's relaxation or else the clean cell gave, unless r²SCAN's stress across it was over 0.3 GPa and so reset that. HSE06, also in our DFT code, ran on the whole cell at r²SCAN's structures. Its value is its difference from r²SCAN on 3×3, added to r²SCAN's. Taking that on 2×2 instead moves the energies and shifts that are given by up to 0.05 eV. For 4 of HSE06's sites our DFT code warned that a state with a gap or unpaired electrons might lie lower, which wasn't pursued. Band edges are the bulk crystal's in the same functional, placed in the cell by the potential at its atoms. For the lower density, only each region's lowest site, and any undistorted rival of a distorted one, were relaxed again by r²SCAN in a wider cell, with spin where they had it and values on 3×3. The meshes leave a change of under about 0.03 eV between the densities unresolved. A site has spin only where a moment is given. Nothing has spin–orbit coupling.", "check_against_measurements": "This method failed its check against measurements: r²SCAN missed 14 segregation and partition energies at silicides and germanides by 0.46 eV (root mean square), against 0.28 eV for guessing zero, though nearly all of those rest on one study each and about half weren't at equilibrium. Its shifts at the lowest site missed 22 measured changes in the effective barrier, mostly at unknown densities of dopant, by 0.26 eV, against 0.29 eV for guessing no change, and had the right sign for only 11 of the 15 that were 0.1 eV or more. No measurement tested the segregation energy from the semiconductor's interior, which site is lowest, the barriers themselves, or any value in HSE06 or at the lower density.", "numerical_checks": "In 24 cases at contacts, r²SCAN single points in VASP came within 0.08 eV of our DFT code's for one segregation energy each and any shift, and a finer k-mesh moved those by up to 0.04 eV. A longer search found no lower site for that energy but for a form of Se in Si that only a dense sheet can take. A slab thinner by a fifth moved four dopants' energies at one contact by up to 0.07 eV from the semiconductor's interior and 0.13 eV from the metal's.", "limits": "This is one ordered interface at 0 K, with one dopant atom in each cell. It has no steps, dislocations, vacancies, clusters or second phases, which can dominate a real sample, and nothing tests whether so much of the dopant would dissolve.", "interface": "Calculated figures here are r²SCAN's, unless another method is named. C49-TiSi₂ (space group Cmcm, with a = 3.53, b = 13.52 and c = 3.57 Å before straining) is laid with its (010) face on Si₀.₅Ge₀.₅(001), and its [1 0 1] direction along the semiconductor's [2 1 0]. The semiconductor has r²SCAN's own lattice, and the contact is strained to fit it, by −1.0% both along that direction and across it, with a shear strain of 0.5%. That leaves it under a mean compression of 2.8 GPa, which a relaxed film lacks. That stress raises a dopant's energy inside the contact by about 0.09 eV for each 5 Å³ that it adds, and does the opposite for one that shrinks the crystal. This orientation was picked because it fits a small cell, and needn't be the one in which a real film grows. The SiGe is an ordered stand-in for the random alloy, in which every atom has two Si and two Ge neighbours. The Si₀.₅Ge₀.₅ ends in a plane of 2 Si and 2 Ge, with 1 bond between those atoms. The next plane has 5 Si, and the one over it 5 Ti. The bonds from the semiconductor to the contact, up to 1.2 times the sum of the covalent radii, are 3 Ge–Si of 2.45 to 2.68 Å, 2 Si–Si of 2.37 to 2.39 Å, 2 Si–Ti of 2.64 to 2.83 Å and 2 Ge–Ti of 2.68 to 2.81 Å. The slab has 29 Å of the semiconductor under 17 Å of the contact. The contact's far face is held on the strained crystal's sites, and is bare. Hydrogen closes every bond of the semiconductor's far face. The learned potential PET-MAD searched over where each crystal ends and how the two lie, with single atoms of Ti and Si added or removed, and r²SCAN relaxed 10 of its lowest structures. The lowest of those was taken. Short anneals with that potential then found no lower arrangement of the same atoms, and in r²SCAN another is only 0.16 eV higher. The search may have missed a lower structure, and kept only abrupt ones, so any mixing or further reaction of the two crystals is left out. The structure wasn't compared with a measured one.", "definitions": "The segregation energy is that of the cell with Cl on the lowest site found at the interface, less that with it on the lowest found in one side's interior, both as an interstitial. It is negative where the dopant prefers the interface, which reaches from about 3.0 Å under the boundary to 4.6 Å over it. The boundary is the height at which Si₀.₅Ge₀.₅, below, meets C49-TiSi₂. The energies in sites count from that lowest site at the interface. Every cell is neutral and has one dopant, so in an interior too the dopants form a sheet. Its carriers can pass to the other side, 1 to 2 nm away, so that reference isn't a bulk crystal's at a set Fermi level. The shift is the doped cell's barrier for electrons less the clean cell's, from the electrostatic potential at the deep atoms of each side, so that it includes any band bending in the first 1 to 2 nm. The barrier for holes changes by as much the other way. A barrier lies between the Fermi level and a band edge of bulk Si₀.₅Ge₀.₅, and is negative where the Fermi level is in that band. It wasn't tried in place of Si, Ge or Ti, where it may lie lower.", "warnings": ["Some of these results are doubtful; see the notes after them."], "dopant_density_in_1e14_per_cm2": 1.62, "segregation_energy_eV": {"from the interior of Si₀.₅Ge₀.₅": {"r2SCAN": -3.17, "HSE06": -2.99}, "from the interior of C49-TiSi₂": {"r2SCAN": -6.7, "HSE06": -6.82}}, "electron_barrier_shift_eV": {"r2SCAN": 0.16, "HSE06": 0.2}, "lowest_site_at_the_interface": {"relaxed_in": "r2SCAN", "place": "the interface", "sort": "as an interstitial", "height_over_the_boundary_A": 0.8, "neighbours": "4 Ti at 2.46 to 2.77 Å", "largest_move_of_another_atom_A": 2.6}, "partition_energy_eV": {"inside C49-TiSi₂ less inside Si₀.₅Ge₀.₅": {"r2SCAN": 3.53, "HSE06": 3.83}}, "barriers_eV": {"r2SCAN": {"clean": {"for electrons": 0.39, "for holes": 0.2}, "doped": {"for electrons": 0.55, "for holes": 0.04}}, "HSE06": {"clean": {"for electrons": 0.53, "for holes": 0.4}, "doped": {"for electrons": 0.73, "for holes": 0.2}}}, "at_a_lower_density_in_r2SCAN": {"dopant_density_in_1e14_per_cm2": 0.81, "segregation_energy_eV": {"from the interior of Si₀.₅Ge₀.₅": -2.96, "from the interior of C49-TiSi₂": -6.97}, "electron_barrier_shift_eV": 0.14, "neighbours_at_the_interface": "4 Ti at 2.48 to 2.75 Å"}, "sites": [{"relaxed_in": "r2SCAN", "place": "the interior of Si₀.₅Ge₀.₅", "sort": "as an interstitial", "height_over_the_boundary_A": -16.2, "neighbours": "2 Si at 2.18 to 2.20 Å", "largest_move_of_another_atom_A": 0.8, "counts_as_the_interface": false, "energy_eV": {"r2SCAN": 3.18}, "raises_the_upper_ends_levels_against_the_lowers_by_eV": {"r2SCAN": 0.52}}, {"relaxed_in": "r2SCAN", "place": "the interior of Si₀.₅Ge₀.₅", "sort": "as an interstitial", "height_over_the_boundary_A": -13.4, "neighbours": "1 Si at 2.15 Å and 1 Ge at 2.35 Å", "largest_move_of_another_atom_A": 0.9, "counts_as_the_interface": false, "energy_eV": {"r2SCAN": 3.17, "HSE06": 2.99}, "raises_the_upper_ends_levels_against_the_lowers_by_eV": {"r2SCAN": 0.39}}, {"relaxed_in": "r2SCAN", "place": "the interface", "sort": "as an interstitial", "height_over_the_boundary_A": -0.8, "neighbours": "1 Ti at 2.45 Å", "an_atom_beside_it_bonds_to_one_beside_its_copy_in_the_next_cell": true, "largest_move_of_another_atom_A": 1.5, "counts_as_the_interface": true, "energy_eV": {"r2SCAN": 0.35}, "electron_barrier_shift_eV": {"r2SCAN": null}}, {"relaxed_in": "r2SCAN", "place": "the interface", "sort": "as an interstitial", "height_over_the_boundary_A": -0.6, "neighbours": "1 Si at 2.33 Å and 1 Ti at 2.51 Å", "counts_as_the_interface": true, "energy_eV": {"r2SCAN": 0.6}, "electron_barrier_shift_eV": {"r2SCAN": 0.18}}, {"relaxed_in": "r2SCAN", "place": "the interface", "sort": "as an interstitial", "height_over_the_boundary_A": 0.8, "neighbours": "4 Ti at 2.48 to 2.76 Å", "largest_move_of_another_atom_A": 2.6, "counts_as_the_interface": true, "energy_eV": {"r2SCAN": 0.04, "HSE06": 0.03}, "electron_barrier_shift_eV": {"r2SCAN": 0.16, "HSE06": 0.2}}, {"relaxed_in": "r2SCAN", "place": "the interface", "sort": "as an interstitial", "height_over_the_boundary_A": 0.8, "neighbours": "4 Ti at 2.46 to 2.77 Å", "largest_move_of_another_atom_A": 2.6, "counts_as_the_interface": true, "energy_eV": {"r2SCAN": 0.0, "HSE06": 0.0}, "electron_barrier_shift_eV": {"r2SCAN": 0.16, "HSE06": 0.2}}, {"relaxed_in": "r2SCAN", "place": "the interior of C49-TiSi₂", "sort": "as an interstitial", "height_over_the_boundary_A": 6.3, "neighbours": "1 Si at 2.13 Å and 3 Ti at 2.32 to 2.41 Å", "largest_move_of_another_atom_A": 1.0, "counts_as_the_interface": false, "energy_eV": {"r2SCAN": 6.73}}, {"relaxed_in": "r2SCAN", "place": "the interior of C49-TiSi₂", "sort": "as an interstitial", "height_over_the_boundary_A": 7.7, "neighbours": "1 Si at 2.13 Å and 3 Ti at 2.33 to 2.40 Å", "largest_move_of_another_atom_A": 1.0, "counts_as_the_interface": false, "energy_eV": {"r2SCAN": 6.7, "HSE06": 6.82}}], "change_in_an_electrons_potential_energy": {"about": "In r²SCAN, with the dopant on that lowest site: the median over the other atoms in slices of 4 Å, against the deep atoms of Si₀.₅Ge₀.₅.", "height_over_the_boundary_A": [-29, -26, -22, -18, -13, -10, -6, -2, 2, 7, 10, 14, 17], "eV": [0.0, 0.0, 0.0, 0.0, 0.0, 0.0, 0.0, 0.02, -0.1, -0.14, -0.15, -0.16, -0.16]}, "why_null": ["For a shift in sites: a site's form may exist only in a dense sheet, and no wider cell bore it out."], "structures": {"about": "Cartesian positions in Å, both relaxed in r²SCAN. The doped one has the lowest site at the interface, and began from PET-MAD's relaxed structure. Atoms count from 1.", "cell": [[5.5488, 5.5488, 0.0], [-5.5488, 5.5488, 0.0], [0.0, 0.0, 61.5649]], "boundary_z": 37.86, "held_atoms": [1, 2, 3, 5, 17, 18, 19, 21, 33, 34, 35, 36, 37, 38, 39, 40, 141, 143, 144, 149, 151, 152, 157, 159, 160, 165, 167, 168, 173, 175, 176], "clean": ["Si -1.582 3.877 7.877", "Ge 1.146 6.705 7.832", "Si -0.002 8.294 9.186", "Si -1.340 6.912 10.558", "Ge -2.709 5.556 9.133", "Ge -4.159 4.162 10.533", "Si -0.030 11.051 11.935", "Si -1.361 9.669 13.323", "Ge -2.748 8.291 11.929", "Ge 1.350 1.354 13.316", "Si -0.029 2.739 14.712", "Si 4.187 6.904 16.099", "Ge 2.804 5.519 14.704", "Ge 1.355 4.133 16.095", "Si -0.030 5.520 17.485", "Ge -2.745 2.747 17.486", "Si -1.583 9.426 7.876", "Ge 1.146 1.156 7.832", "Si -0.001 2.745 9.186", "Si -1.340 1.363 10.557", "Ge 2.839 5.557 9.132", "Ge 1.390 4.162 10.533", "Si -0.029 5.502 11.935", "Si -1.361 4.120 13.323", "Ge 2.800 8.291 11.928", "Ge 1.351 6.903 13.316", "Si -0.029 8.288 14.711", "Si -1.362 6.904 16.097", "Ge -2.745 5.518 14.704", "Ge 1.355 9.681 16.096", "Si -0.030 11.068 17.487", "Ge -2.745 8.295 17.484", "H -2.648 2.873 7.648", "H -1.130 4.266 6.517", "H 0.110 5.599 7.601", "H 1.552 7.171 6.435", "H -2.649 8.422 7.647", "H -1.129 9.815 6.517", "H -5.438 5.599 7.603", "H 1.552 1.621 6.434", "Si -1.361 4.136 18.875", "Ge 1.353 6.910 18.874", "Si -0.031 8.298 20.265", "Si -1.362 6.913 21.655", "Ge -2.745 5.525 20.263", "Ge 1.354 9.689 21.651", "Si 5.518 5.531 23.037", "Si -1.360 9.697 24.429", "Ge -2.746 8.302 23.046", "Ge 1.349 1.367 24.432", "Si -0.033 2.757 25.822", "Si -1.364 1.373 27.217", "Ge 2.805 5.535 25.821", "Ge 1.354 4.148 27.205", "Si -0.034 5.550 28.578", "Ge -2.742 2.758 28.618", "Si -1.362 9.683 18.875", "Ge 1.354 1.362 18.874", "Si -0.029 2.751 20.263", "Si -1.362 1.365 21.648", "Ge 2.802 5.523 20.263", "Ge 1.354 4.139 21.656", "Si -0.031 5.529 23.046", "Si -1.365 4.140 24.431", "Ge -2.745 2.753 23.038", "Ge 1.356 6.920 24.431", "Si -0.026 8.314 25.817", "Si -1.363 6.923 27.187", "Ge -2.753 5.525 25.819", "Ge 1.352 9.695 27.227", "Si 5.511 5.539 28.615", "Ge -2.743 8.301 28.581", "Si -1.349 4.174 29.978", "Ge 1.338 6.918 29.994", "Si -0.038 8.316 31.386", "Si -1.367 6.929 32.778", "Ge -2.742 5.541 31.379", "Ge 1.355 9.706 32.771", "Si -0.046 0.081 34.066", "Si 4.239 4.278 35.501", "Ge -2.695 8.297 34.242", "Ge 1.319 1.363 35.595", "Si 0.000 2.793 37.016", "Ge 2.780 5.544 36.977", "Si -1.378 9.682 29.986", "Ge 1.362 1.386 29.989", "Si -0.005 2.806 31.364", "Si -1.366 1.388 32.647", "Ge 2.767 5.500 31.374", "Ge 1.348 4.147 32.866", "Si -0.097 5.554 34.225", "Si -1.397 4.051 35.541", "Ge 2.817 8.243 34.088", "Ge 1.342 6.957 35.579", "Si 0.414 8.819 36.805", "Ge -3.251 5.007 36.818", "Ti 1.372 9.676 39.329", "Ti -0.823 8.578 43.480", "Si 1.387 9.680 44.101", "Si -0.865 8.562 38.808", "Si 0.834 8.005 41.447", "Si -0.272 10.240 41.442", "Ti -3.046 7.458 39.523", "Ti 0.282 0.792 43.486", "Si -3.049 7.454 44.080", "Si 0.173 0.846 38.847", "Si -3.610 5.803 41.442", "Si 0.833 2.465 41.477", "Ti -0.785 3.019 39.524", "Ti 2.491 7.469 43.488", "Si -0.835 3.016 44.086", "Si 2.590 7.430 38.870", "Si 4.160 6.902 41.475", "Si -2.504 3.566 41.447", "Ti 3.556 5.240 39.526", "Ti 1.388 4.129 43.513", "Si 3.609 5.245 44.085", "Si 1.386 4.123 38.400", "Si 3.037 3.569 41.476", "Si 1.943 5.793 41.482", "Ti 0.274 6.353 39.535", "Ti -1.952 5.231 43.478", "Si 0.273 6.354 44.080", "Si -1.919 5.229 38.910", "Si -0.261 4.691 41.480", "Si -1.388 6.906 41.473", "Ti -3.608 5.793 46.298", "Si -0.280 10.235 45.687", "Ti 3.052 3.575 46.294", "Si 0.834 2.462 45.677", "Ti -0.277 4.685 46.294", "Si -2.495 3.575 45.687", "Ti 4.161 6.905 46.295", "Si 1.940 5.799 45.677", "Ti 0.832 8.016 46.297", "Si -1.388 6.904 45.679", "Ti -0.278 10.235 50.282", "Si -3.607 5.796 50.946", "Si 1.387 9.679 48.298", "Si 0.278 0.801 48.299", "Ti -3.052 7.461 53.073", "Si 0.277 0.802 52.583", "Si -3.607 5.796 55.065", "Si 0.832 2.467 55.065", "Ti 0.832 2.466 50.280", "Si 3.051 3.576 50.946", "Si -3.052 7.460 48.296", "Si 1.387 4.131 48.296", "Ti 3.606 5.241 53.073", "Si 1.387 4.131 52.585", "Si 3.051 3.577 55.065", "Si 1.942 5.796 55.065", "Ti -2.498 3.576 50.282", "Si -0.278 4.686 50.946", "Si -0.832 3.021 48.296", "Si -1.941 5.240 48.298", "Ti 0.277 6.351 53.073", "Si -1.943 5.241 52.583", "Si -0.278 4.686 55.065", "Si -1.388 6.906 55.065", "Ti 1.942 5.795 50.280", "Si 4.161 6.905 50.946", "Si 3.606 5.241 48.296", "Si 2.496 7.460 48.298", "Ti -0.833 3.022 53.073", "Si 2.496 7.461 52.583", "Si 4.161 6.906 55.065", "Si -2.498 3.576 55.065", "Ti -1.388 6.905 50.281", "Si 0.832 8.015 50.946", "Si 0.277 6.350 48.295", "Si -0.834 8.570 48.298", "Ti 1.387 9.680 53.073", "Si -0.833 8.570 52.583", "Si 0.832 8.016 55.065", "Si -0.278 10.235 55.065"], "doped": ["Si -1.582 3.877 7.571", "Ge 1.146 6.705 7.526", "Si -0.002 8.294 8.881", "Si -1.341 6.913 10.249", "Ge -2.709 5.556 8.827", "Ge -4.159 4.164 10.224", "Si -0.026 11.057 11.623", "Si -1.357 9.678 13.009", "Ge -2.745 8.297 11.617", "Ge 1.354 1.363 13.002", "Si -0.023 2.751 14.395", "Si 4.194 6.918 15.779", "Ge 2.811 5.531 14.387", "Ge 1.362 4.147 15.775", "Si -0.020 5.537 17.163", "Ge -2.736 2.764 17.163", "Si -1.583 9.426 7.571", "Ge 1.146 1.156 7.527", "Si -0.001 2.745 8.880", "Si -1.340 1.365 10.249", "Ge 2.839 5.557 8.827", "Ge 1.389 4.164 10.224", "Si -0.026 5.508 11.624", "Si -1.358 4.129 13.009", "Ge 2.804 8.297 11.617", "Ge 1.355 6.911 13.002", "Si -0.023 8.300 14.395", "Si -1.355 6.918 15.778", "Ge -2.738 5.531 14.387", "Ge 1.362 9.696 15.776", "Si -0.020 11.086 17.164", "Ge -2.736 8.313 17.162", "H -2.648 2.873 7.342", "H -1.130 4.266 6.211", "H 0.110 5.599 7.296", "H 1.552 7.171 6.129", "H -2.649 8.422 7.341", "H -1.129 9.815 6.211", "H -5.438 5.599 7.297", "H 1.552 1.621 6.129", "Si -1.351 4.155 18.549", "Ge 1.363 6.930 18.549", "Si -0.018 8.322 19.936", "Si -1.350 6.939 21.321", "Ge -2.733 5.548 19.934", "Ge 1.367 9.714 21.321", "Si 5.534 5.559 22.706", "Si -1.345 9.724 24.091", "Ge -2.730 8.330 22.709", "Ge 1.368 1.399 24.096", "Si -0.013 2.795 25.479", "Si -1.345 1.409 26.861", "Ge 2.822 5.565 25.478", "Ge 1.373 4.184 26.867", "Si -0.009 5.588 28.242", "Ge -2.721 2.791 28.259", "Si -1.352 9.703 18.550", "Ge 1.363 1.382 18.549", "Si -0.017 2.774 19.936", "Si -1.350 1.391 21.320", "Ge 2.815 5.547 19.935", "Ge 1.366 4.165 21.324", "Si -0.016 5.559 22.710", "Si -1.349 4.174 24.093", "Ge -2.730 2.782 22.706", "Ge 1.369 6.951 24.096", "Si -0.010 8.347 25.481", "Si -1.345 6.960 26.854", "Ge -2.732 5.562 25.482", "Ge 1.370 9.733 26.882", "Si 5.531 5.587 28.260", "Ge -2.725 8.341 28.247", "Si -1.330 4.199 29.621", "Ge 1.368 6.964 29.651", "Si -0.008 8.386 31.020", "Si -1.341 6.973 32.359", "Ge -2.723 5.562 31.012", "Ge 1.382 9.753 32.440", "Si -0.016 0.127 33.751", "Si 4.271 4.213 35.079", "Ge -2.688 8.288 33.823", "Ge 1.336 1.440 35.299", "Si 0.012 3.127 36.584", "Ge 2.720 5.359 36.516", "Si -1.355 9.741 29.631", "Ge 1.375 1.425 29.650", "Si 0.007 2.848 31.027", "Si -1.343 1.434 32.336", "Ge 2.801 5.551 31.036", "Ge 1.365 4.201 32.507", "Si -0.062 5.665 33.828", "Si -1.436 4.249 35.123", "Ge 2.834 8.288 33.776", "Ge 1.338 7.018 35.274", "Si 0.375 8.885 36.516", "Ge -3.229 5.074 36.558", "Ti 1.394 9.625 39.575", "Ti -0.842 8.554 43.515", "Si 1.379 9.669 44.092", "Si -0.800 8.576 38.593", "Si 0.810 7.994 41.519", "Si -0.290 10.207 41.487", "Ti -3.025 7.464 39.502", "Ti 0.263 0.794 43.483", "Si -3.061 7.446 44.088", "Si 0.314 0.720 39.036", "Si -3.605 5.784 41.483", "Si 0.821 2.471 41.446", "Ti -0.848 3.020 39.451", "Ti 2.496 7.441 43.519", "Si -0.834 3.011 44.097", "Si 4.686 6.581 37.158", "Si 4.149 6.890 41.470", "Si -2.503 3.561 41.508", "Ti 3.564 5.205 39.456", "Ti 1.385 4.120 43.494", "Si 3.603 5.226 44.100", "Si 1.373 4.104 38.339", "Si 3.050 3.567 41.453", "Si 1.926 5.769 41.472", "Ti 0.245 6.353 39.500", "Ti -1.945 5.225 43.504", "Si 0.271 6.334 44.094", "Si -1.986 5.241 38.681", "Si -0.288 4.674 41.441", "Si -1.398 6.894 41.468", "Ti -3.613 5.787 46.304", "Si -0.281 10.225 45.693", "Ti 3.048 3.566 46.308", "Si 0.828 2.458 45.690", "Ti -0.283 4.676 46.308", "Si -2.502 3.568 45.689", "Ti 4.157 6.896 46.306", "Si 1.937 5.783 45.691", "Ti 0.828 8.005 46.306", "Si -1.394 6.895 45.687", "Ti -0.279 10.230 50.287", "Si -3.608 5.793 50.949", "Si 1.383 9.673 48.303", "Si 0.274 0.795 48.305", "Ti -3.052 7.461 53.073", "Si 0.277 0.802 52.586", "Si -3.607 5.796 55.065", "Si 0.832 2.467 55.065", "Ti 0.830 2.463 50.287", "Si 3.050 3.573 50.949", "Si -3.055 7.453 48.303", "Si 1.383 4.124 48.305", "Ti 3.606 5.241 53.073", "Si 1.387 4.131 52.586", "Si 3.051 3.577 55.065", "Si 1.942 5.796 55.065", "Ti -2.499 3.572 50.287", "Si -0.279 4.682 50.949", "Si -0.836 3.014 48.303", "Si -1.944 5.234 48.304", "Ti 0.277 6.351 53.073", "Si -1.943 5.240 52.586", "Si -0.278 4.686 55.065", "Si -1.388 6.906 55.065", "Ti 1.941 5.792 50.287", "Si 4.160 6.902 50.949", "Si 3.603 5.235 48.303", "Si 2.492 7.454 48.305", "Ti -0.833 3.022 53.073", "Si 2.496 7.460 52.585", "Si 4.161 6.906 55.065", "Si -2.498 3.576 55.065", "Ti -1.389 6.901 50.287", "Si 0.830 8.012 50.948", "Si 0.273 6.344 48.303", "Si -0.836 8.564 48.305", "Ti 1.387 9.680 53.073", "Si -0.833 8.570 52.586", "Si 0.832 8.016 55.065", "Si -0.278 10.235 55.065", "Cl 2.341 7.554 38.642"]}, "notes_on_the_results": {"warnings": ["In r²SCAN the Fermi level of the doped cell lies at or past a band edge of Si₀.₅Ge₀.₅. Carriers then limit the shift, which depends on the method's gap and the slab's thickness.", "In r²SCAN the segregation energy from Si₀.₅Ge₀.₅ changes by +0.21 eV at the lower density, so the main value isn't a lone dopant's.", "In r²SCAN the segregation energy from C49-TiSi₂ changes by −0.27 eV at the lower density, so the main value isn't a lone dopant's."]}, "run_times": ["r²SCAN relaxation in our DFT code, 46 runs (176 to 177 atoms): 301 to 1,269 s each on 16 vCPUs (AMD EPYC, Intel Xeon).", "search of the dopant's sites with the learned potential PET-MAD (176 atoms): 687 s on 16 vCPUs (AMD EPYC).", "r²SCAN relaxation in our DFT code, 9 runs (177 to 353 atoms): 294 to 1,268 s each on 32 vCPUs (AMD EPYC).", "r²SCAN single point in our DFT code, 21 runs (176 to 177 atoms): 86 to 567 s each on 16 vCPUs (AMD EPYC).", "HSE06 single point in our DFT code, 5 runs (176 to 177 atoms): 244 to 439 s each on 60 vCPUs (AMD EPYC, Intel Xeon).", "HSE06 single point in our DFT code, 5 runs (176 to 177 atoms): 143 to 336 s each on 32 vCPUs (AMD EPYC, Intel Xeon).", "r²SCAN single point in our DFT code, 4 runs (352 to 353 atoms): 255 to 677 s each on 32 vCPUs (AMD EPYC).", "r²SCAN band edges of a bulk crystal in our DFT code, 2 runs (4 atoms): 8 to 9 s each on 16 vCPUs (AMD EPYC).", "HSE06 band edges of a bulk crystal in our DFT code (4 atoms): 20 s on 16 vCPUs (AMD EPYC)."]}